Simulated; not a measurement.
{"formula": "Ag2HgSnTe3S", "space_group": "Cm", "property": "point defect", "of": {"defect": "Ag vacancy"}, "method": {"name": "r²SCAN+rVV10 supercell at one k-point, searched from several starting structures in PBEsol, corrected for its size, and set against HSE06's band edges", "program": "VASP 6.6.1, with our DFT code for the band edges and the permittivity, and pydefect 0.10.1 for the correction"}, "notes": ["The remaining notes are on the crystal's structure and ground state.", "The ground state's two gaps alone don't show whether spin–orbit coupling has inverted the bands.", "r²SCAN+rVV10 puts Cu's and Ag's filled d levels too high, so such a compound's gap is typically 0.6 to 1.1 eV too narrow, and can close."], "caution": "Some of these results are doubtful; see the notes after them.", "values": {"host_band_gap_eV": 0.55, "stable_charges": [0, -1], "transition_levels": [{"charges": "0/-1", "above_valence_band_eV": 0.03, "below_conduction_band_eV": 0.52, "kind": "shallow acceptor"}], "formation_energy_with_fermi_level_at_valence_band_top_eV": {"0": 0.56, "-1": 0.59}, "formation_energy_with_fermi_level_in_mid_gap_eV": 0.31, "growth_for_these_energies": {"favours_the_defect": "most", "chemical_potentials_from_elements_at_0_K_eV": {"Ag": -0.12}, "in_equilibrium_with": ["the phases into which the crystal would decompose, in its place", "elemental Te", "solid Ag₂Te from the Materials Project"]}}, "structure": {"cell": {"a": 8.739, "b": 8.94, "c": 7.628, "beta": 124.69}, "sites": [["Ag", "4b", 0, 0.219, 0], ["Hg", "2a", 0.5279, 0, 0.4713], ["Sn", "2a", 0.0243, 0, 0.4622], ["Te", "2a", 0.6351, 0, 0.1879], ["Te", "4b", 0.1214, 0.2446, 0.7298], ["S", "2a", 0.1451, 0, 0.2423]], "relaxed_in": "r²SCAN+rVV10", "starting_structure": "a calculated one from the Open Quantum Materials Database"}, "ground_state": {"method": "r²SCAN+rVV10", "program": "our DFT code", "energy_above_hull_meV_per_atom": 46, "magnetic_order": "none"}, "notes_on_the_results": {"notes": ["Charges from +1 to −1 were calculated, in a supercell of 48 atoms whose images lie 11.8 Å apart. There, at one mean-value k-point, away from Γ, VASP relaxed six defect structures with PBEsol, and then, with r²SCAN+rVV10, the best at each charge that the defect held. A relaxation stops, often at its first step in the second functional, once it is predicted to gain under 4 meV more in the first or 8 meV in the second, and that gain is counted. One that runs out of steps may have up to 50 meV left. The size correction (after Kumagai and Oba) uses a static permittivity of 12.9 to 16.4 by axis, from our DFT code's perturbation theory with r²SCAN. That functional gives this crystal a direct gap of only 0.28 eV, so the permittivity is a rough one, from a coarse k-mesh that avoids the points of high symmetry.", "Aligned by the mean electrostatic potential, HSE06's valence-band top lies 0.27 eV below r²SCAN+rVV10's, and its conduction-band bottom 0.07 eV above r²SCAN+rVV10's, whose gap is 0.21 eV with the supercell's settings. These values leave out spin–orbit coupling, which narrows the ground state's gap by 0.10 eV. Unless it is said below, a deep level stays put while those edges move, so its depth changes by that edge's shift.", "The level (0/−1) is shallow: no deeper state of its hole was found by a search that began in PBEsol, and a hydrogen-like model with a calculated band mass of 0.44 free-electron masses binds it by roughly 0.028 eV.", "At a charge of −1, its nearest S (at first 2.49 Å away) moves about 0.15 Å inwards, and its 3 nearest Te (at first 2.75 to 2.81 Å away) move about 0.25 Å inwards.", "These energies put the crystal 46 meV per atom above its competing phases of other formulas, so it is taken as level with them, which narrows the chemical potentials' range or fixes them."], "on_the_method": {"known_error": "This sort of defect wasn't checked systematically, but donors' levels deeper than 0.1 eV were 0.4 eV from measured ones on average, and anion vacancies' 0.6 eV; formation energies were 0.5 eV off for Schottky and Frenkel pairs, nearly all in halides, and a like calculation of neutral oxygen vacancies was 0.8 eV off."}}, "run_times": {"this_property": ["Our DFT code, r²SCAN single point, 2 runs (8 atoms): 10 s (36 k-points) and 34 s (144 k-points) on 4 vCPUs (Intel Xeon).", "Our DFT code, r²SCAN single point with band energies (8 atoms, 100 k-points, bands at 147 k-points): 38 s on 16 vCPUs (Intel Xeon).", "Our DFT code, r²SCAN single point with band energies, 3 runs (8 atoms, 100 k-points): from 17 s (bands at 15 k-points) to 20 s (bands at 20 k-points) on 4 vCPUs, summing to 56 s.", "Our DFT code, HSE06 single point with band energies, 2 runs (8 atoms, 75 k-points): 3.3 min (bands at 5 k-points) and 3.8 min (bands at 4 k-points) on 16 vCPUs (AMD EPYC).", "Our DFT code, HSE06 single point (8 atoms, 75 k-points): 2.4 min on 16 vCPUs (AMD EPYC).", "Our DFT code, r²SCAN single point with band energies (8 atoms, 75 k-points, bands at 4 k-points): 21 s on 4 vCPUs (AMD EPYC).", "Our DFT code, r²SCAN DFPT permittivity and Born charges with their ground state (8 atoms, 32 k-points): 2.2 min on 16 vCPUs (AMD EPYC).", "Our DFT code, r²SCAN DFPT Γ-point phonons with their ground state (8 atoms, 32 k-points): 12 min on 16 vCPUs (AMD EPYC).", "pydefect, finite-size charge corrections, 5 runs: 2 s each on 4 vCPUs (Intel Xeon), summing to 10 s.", "Its runs, timed or not, include those on the perfect crystal, and any on an element, but not those behind its hull of competing phases."]}}